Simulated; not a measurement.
{"formula": "Nb3Rh", "space_group": "Pm-3n", "property": "surface energy and work function", "of": {"face": "(1 0 0)", "terminations": ["Nb, with Nb2Rh at 1.29 Å beneath it as cut", "Nb2Rh, with Nb at 1.29 Å beneath it as cut"]}, "method": {"name": "r²SCAN on a slab", "program": "dft", "known_error": "In our r²SCAN tests, work functions were 0.2 eV too low on average and up to 0.7 (37 faces of 16 crystals), and five elements' mean surface energies within 21% of measurement; compounds' are untested."}, "notes": ["The surface stress is rough: in our test on one face of a metal, it went from 0.8 to 1.9 N/m with the mesh and the thickness.", "The cut breaks 33.9 Nb–Nb (2.57 to 3.15 Å) and 22.6 Nb–Rh (2.88 Å) bonds per nm², for the two new faces together.", "The slab's two sides differ, so its energy and stress are their means, and any pair of numbers is in the order of the terminations.", "The slab is bare and stoichiometric. A learned potential (PET-OMat) chose its cut and starting positions, from which r²SCAN relaxed it, with its middle held. A reconstruction may have been missed, and no other thickness was tried."], "values": {"mean_surface_energy_J_per_m2": 2.65, "work_function_eV": [3.84, 4.31], "mean_tensile_surface_stress_averaged_over_directions_N_per_m": 3.2, "outer_atoms_move_out_from_slab_middle_A": [{"Nb": -0.14}, {"Nb": -0.13, "Rh": -0.25}]}, "structure": {"cell": {"a": 5.149}, "sites": [["Nb", "6c", 0.25, 0, 0.5], ["Rh", "2a", 0, 0, 0]], "relaxed_in": "r²SCAN", "starting_structure": "a measured one from the Crystallography Open Database", "slab": {"atoms": 24, "thickness_A": 15.4, "surface_cell": {"a": 5.15, "b": 5.15, "gamma": 90.0}}}, "ground_state": {"method": "r²SCAN", "program": "dft", "energy_above_hull_meV_per_atom": 0, "magnetic_order": "none"}, "notes_on_the_results": {"notes": ["Another cut of this face gives 2.68 J/m², as the mean of its two sides.", "Another cut of this face gives 2.68 J/m²."]}, "run_times": {"this_property": ["The learned potential PET-OMat, first guess at the structure, which DFT may not use (8 atoms): 10 s on 4 vCPUs (AMD EPYC).", "The learned potential PET-OMat, screening and relaxations of candidate slabs, 3 runs (at most 112 atoms): from 40 s (1 face) to 1.7 min (8 faces) on 16 vCPUs, summing to 3.2 min.", "r²SCAN relaxation in a fixed cell, 7 runs (cell with vacuum): from 2.6 min (32 atoms, 25 k-points, 7 steps) to 20 min (64 atoms, 15 k-points, 8 steps) on 16 vCPUs (AMD EPYC), summing to 59 min.", "r²SCAN single point, 11 runs: from 16 s (16 atoms, 832 k-points) to 6.4 min (48 atoms, 66 k-points, cell with vacuum) on 16 vCPUs, summing to 22 min.", "r²SCAN single point, 3 runs (8 atoms): from 16 s (1,573 k-points) to 67 s (1,584 k-points) on 4 vCPUs (AMD EPYC), summing to 2.3 min.", "Together these used 23 vCPU-hours.", "These runs were for 7 cuts of its faces together."]}}